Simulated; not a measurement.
{"formula": "Gd2MgO2Se2", "space_group": "P4_2/nmc", "property": "magnetocrystalline anisotropy and orbital moments", "method": {"name": "r²SCAN with spin–orbit coupling, in the projected form, by second variation, and then self-consistently, without the spins' canting", "program": "dft", "known_error": "On insulators of Gd and Eu in our tests, the results that passed our checks missed the measured anisotropy by up to 0.4 meV for each such atom. r²SCAN has no unique form for spins that can tilt. On 60 random magnets with small cells, in the DFT code but with older PAW data and coarser k-meshes, the spin–orbit part in its multicollinear form, which we trust less, differed from the projected form's by a median of 21%, and had the other sign for 6."}, "notes": ["In the calculated order, spins are opposed in all of the Gd–Gd pairs at 3.60 Å and in none at 3.90 Å. The real crystal's pattern can be another.", "A half-filled f shell has next to no orbital moment, so its own anisotropy is small. In our tests on gadolinium and on compounds of it and of europium, the results that passed our checks missed the measured anisotropy by up to 0.4 meV for each such atom in insulators, in r²SCAN, and by up to 1.8 in metals, in PBEsol.", "The anisotropy is for 0 K, and includes the dipolar energy. We haven't tested the orbital moments against measurements.", "The remaining notes are on the crystal's structure and ground state.", "The gap in r²SCAN is typically 20 to 30% too narrow, by our tests.", "r²SCAN can choose the wrong magnetic order, or give one to a crystal that really has none."], "caution": "Some of these results are doubtful; see the notes after them.", "structure": {"origin_choice": 2, "cell": {"a": 3.898, "c": 18.356}, "sites": [["Gd", "4d", 0.25, 0.25, 0.0629], ["Mg", "2a", 0.75, 0.25, 0.75], ["O", "4c", 0.75, 0.25, 0.5007], ["Se", "4d", 0.25, 0.25, 0.3421]], "relaxed_in": "r²SCAN", "starting_structure": "a calculated one, made by putting other elements into a structure from the Materials Project or the Crystallography Open Database and relaxing it with the learned potential PET-OMat"}, "values": {"anisotropy_constant_MJ_per_m3": -0.29, "anisotropy_energy_meV_per_magnetic_atom": -0.13, "easy_plane_at_right_angles_to": "c", "direction_is_clear_of_the_known_error": false, "orbital_moments_μB": {"spins along c": {"Gd": 0.018}, "spins along a": {"Gd": 0.015}}}, "ground_state": {"method": "r²SCAN", "program": "dft", "energy_above_hull_meV_per_atom": 29, "magnetic_order": "antiferromagnetic"}, "notes_on_the_results": {"notes": ["Spin–orbit coupling is added to the collinear state by second variation, and then self-consistently. In r²SCAN the spin moments within atomic spheres are Gd ±6.84 μB. Without spin–orbit coupling, and on a rough k-mesh, the gap is about 2.9 eV. With the coupling, the narrowest in the self-consistent runs is 2.91 eV.", "The spins come out lying in the plane at right angles to c. Along c they cost 0.126 meV per magnetic atom more, so K = −0.290 MJ/m³, to within about 0.001 from the k-points and their smearing. K is less than semilocal functionals can miss by for half-filled f shells, so which direction is easier isn't settled.", "In meV per magnetic atom, the energy along a less that along c is made of +0.098 from spin–orbit coupling in second variation, −0.005 from making it self-consistent and −0.218 from the dipolar fields between the atoms (without a sample's shape). Half the change in each element's spin–orbit energy is Gd +0.065, Mg +0.000, O +0.008, Se −0.007. That splits what two elements cause together equally between them, and would add up to the first part if second order were exact.", "Orbital moments are means over a site's atoms, projected on orthogonalised (Löwdin) atomic orbitals, in second variation, and positive where parallel to the atom's spin.", "The dipolar part is summed over the spin density of the run without spin–orbit coupling. It leaves out each atom's field on itself, taking an atom to be all the points that lie nearest to it. With touching spheres as the atoms, it would be −0.217 meV per magnetic atom, in place of −0.218.", "In its projected form, r²SCAN sees the spin density only along the direction that is being tested, so a tilt of the spins away from that direction has no exchange field. Symmetry lets the spins cant when they lie along some of these directions. The projected form leaves out the energy of that canting, which can exceed the whole anisotropy, and reverse its sign. Second variation in the multicollinear form, which includes canting but can also give an ion a false anisotropy, above all one of spin ½, would make the whole energy along a less that along c −0.154 meV per magnetic atom, in place of −0.126.", "The finest k-mesh has 288 points, with a smearing of 0.05 eV. The directions are compared by their free energies at that smearing. The PAW data and the cutoff, of 594 eV, are the defaults of the DFT code."]}, "run_times": {"this_property": ["r²SCAN single point (14 atoms, 36 k-points, spin-polarised): 11 s on 16 vCPUs (Intel Xeon).", "NumPy and SciPy, dipolar sum over the spin density: 7 s on 16 vCPUs (Intel Xeon).", "r²SCAN single point with force-theorem magnetic anisotropy, continued from the converged state, 2 runs (14 atoms, 36 k-points, spin-polarised): 29 s and 76 s (288-point k-mesh for the non-self-consistent bands) on 16 vCPUs (Intel Xeon).", "r²SCAN+SOC single point, 2 runs (14 atoms, 288 k-points, non-collinear): 1.8 to 6.1 min each on 16 vCPUs (Intel Xeon).", "r²SCAN single point with force-theorem magnetic anisotropy (14 atoms, 36 k-points, 288-point k-mesh for the non-self-consistent bands, spin-polarised): 1.9 min on 16 vCPUs (Intel Xeon).", "Together these used 3.1 vCPU-hours."]}}